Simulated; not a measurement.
{"formula": "CaCuSF", "space_group": "P4/nmm", "property": "point defect", "of": {"defect": "F vacancy"}, "method": {"name": "HSE06 supercell at one k-point, with the atoms held where r²SCAN left them after a search in PBEsol, and corrected for its size", "program": "VASP 6.6.1, with our DFT code for the band gap and the permittivities, and pydefect 0.10.1 for the correction", "known_error": "Seven anion vacancies' levels were 0.5 eV from measured ones on average."}, "notes": ["Charges from +1 to −1 were calculated, in a supercell of 64 atoms whose images lie 10.7 Å apart. There, at one mean-value k-point, away from Γ, VASP relaxed six defect structures with PBEsol, and then, with r²SCAN, the best at each charge that the defect held. A relaxation stops, often at its first step in the second functional, once it is predicted to gain under 4 meV more in the first or 8 meV in the second, and that gain is counted. One that runs out of steps may have up to 50 meV left. The size correction (after Kumagai and Oba) uses a static permittivity of 12.2 to 14.8 by axis.", "The remaining notes are on the crystal's structure and ground state.", "r²SCAN puts Cu's and Ag's filled d levels too high, so such a compound's gap is typically 0.6 to 1.1 eV too narrow, and can close."], "caution": "Some of these results are doubtful; see the notes after them.", "values": {"host_band_gap_eV": 2.9, "stable_charges": [1, 0], "transition_levels": [{"charges": "+1/0", "above_valence_band_eV": 2.11, "below_conduction_band_eV": 0.78}]}, "structure": {"origin_choice": 2, "cell": {"a": 3.784, "c": 8.382}, "sites": [["Ca", "2c", 0.25, 0.25, 0.3402], ["Cu", "2a", 0.75, 0.25, 0], ["S", "2c", 0.25, 0.25, 0.8247], ["F", "2b", 0.75, 0.25, 0.5]], "relaxed_in": "r²SCAN", "starting_structure": "a calculated one, made by putting other elements into a structure from the Materials Project or the Crystallography Open Database and relaxing it with the learned potential PET-OMat"}, "ground_state": {"method": "r²SCAN", "program": "our DFT code", "energy_above_hull_meV_per_atom": 3, "magnetic_order": "none"}, "notes_on_the_results": {"notes": ["VASP then ran HSE06 on three of the defect's structures and on the perfect cell, with the atoms held. Those are the states that were stable in r²SCAN or might become so, and the hybrid hasn't tested any other charge. The valence-band top is the perfect cell's highest level, moved by r²SCAN's step from its k-point to the true top, and the gap of 2.9 eV is HSE06's by our DFT code.", "As the Fermi level rises through the gap, the defect's charge goes from +1 to 0. (+1/0) lies 2.11 eV above the valence-band top and 0.78 eV below the conduction-band bottom. No negative state was found to be stable in the gap (though the crossing (0/−1) lies only 0.20 eV inside the conduction band).", "Counting from the valence-band top, the study from r²SCAN's energies, in the same gap, has (+1/0) at 2.10 eV.", "At a charge of +1, its 4 nearest Ca (at first 2.32 Å away) move about 0.15 Å outwards, and its 4 nearest F (at first 2.68 Å away) move about 0.15 Å inwards. At a charge of 0, with one unpaired electron and 69% of the atoms' spin on four Ca, its 4 nearest Ca (at first 2.32 Å away) move by under 0.05 Å on average, and its 4 nearest F (at first 2.68 Å away) move about 0.05 Å inwards.", "HSE06 often makes so wide a gap too narrow, by a few tenths of an eV or, in the widest, by over 2 eV, so levels may lie further from one edge or both than is given, and one just inside the true gap may be missed."]}, "run_times": {"this_property": ["Our DFT code, r²SCAN single point (8 atoms, 72 k-points): 7 s on 4 vCPUs (AMD EPYC).", "Our DFT code, HSE06 single point (8 atoms, 72 k-points): 14 s on 16 vCPUs (AMD EPYC).", "Our DFT code, r²SCAN single point with band energies (8 atoms, 144 k-points, bands at 4 k-points): 9 s on 4 vCPUs (AMD EPYC).", "Our DFT code, r²SCAN DFPT Γ-point phonons, permittivity and Born charges with their ground state (8 atoms, 128 k-points, further k-points of its own for the field's response): 27 s on 16 vCPUs (AMD EPYC).", "pydefect, finite-size charge corrections, 7 runs: 1 to 4 s each on 4 vCPUs, summing to 18 s.", "Its runs, timed or not, include those on the perfect crystal, and the semilocal search for the defect's structures."]}}